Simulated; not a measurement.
{"material": "amorphous Hf₆₈Zr₃₂ oxynitride with 41% N", "family": "amorphous high-κ oxides", "design": {"base": "Hf", "second": "Zr", "second_percent": 32, "third": null, "third_percent": 0, "fourth": null, "fourth_percent": 0, "nitrogen": 41}, "nominal_atomic_percent": {"Hf": 25.57, "N": 25.59, "O": 36.82, "Zr": 12.03}, "method": "One cell of this glass, which learned potentials quenched from the melt and DFT then relaxed. One cell's values scatter about the glass's. Springs kept the hot anions from pairing. So fast a quench leaves more disorder than a real glass has, and the composition may really crystallise or unmix. VASP then calculated the cells in r²SCAN+rVV10 at one k-point, without spin. A cell counts as relaxed if no force is over 0.15 eV/Å. A learned potential proposes how the ions follow a strain or a field, and directions in which it slides are pinned. That can leave one cell's modulus a fifth too high. The moduli are Voigt's averages, an upper bound. Neighbours are counted within 1.32 times the cation's usual distance to its three nearest anions, and their means are over the cations. The mean bond length averages each kind of bond's median. The formation energy is from the elements' crystals and molecules, whose runs had their own cutoff and k-meshes, with no correction. The electrons' responses are plain r²SCAN's. The spectrum is of independent electrons on a finer mesh, with the empty bands raised by HSE06's shift. Tauc's line is fitted where α is 30,000 to 200,000 per cm, and no gap is given where it ends well below the cells' lowest transitions. The index is at 633 nm, from ε∞ in a finite field, with that spectrum's dispersion.", "check_against_measurements": {"summary": "Against measurements on dense films and bulk glasses of oxides and oxynitrides, this method's mean error, and its root-mean-square error in a change, were: density 1% low and 5% (45 cases); Young's modulus 18% low and 21% (29 cases); index 1% high and 3% (34 cases); dielectric constant κ 3% low and 37% (76 cases); Tauc gap 13% low and 23% (31 cases, and 1 with no value). Over amorphous materials of all sorts, they were 1% high and 2% for 50 bond lengths, and 1% high and 13% for 53 coordination numbers. No formation energy or thermal conductivity was compared.", "properties": {"density": {"bar": "met", "least_change_taken_as_resolved": "12%"}, "Young's modulus": {"bar": "missed, with an error in a change of 21% (23% among films), against a bar of 11% and 64% for predicting no change", "least_change_taken_as_resolved": "26%"}, "refractive index": {"bar": "missed, with an error in a change of 4.1% among films, against a bar of 3.5% and 19% for predicting no change", "least_change_taken_as_resolved": "7%"}, "dielectric constant κ": {"bar": "missed, with an error in a change of 37% (45% among films), against a bar of 15% and 90% for predicting no change", "least_change_taken_as_resolved": "57%"}, "Tauc gap": {"bar": "missed, with an error in a change of 23%, against a bar of 9% and 39% for predicting no change", "least_change_taken_as_resolved": "26%"}, "mean bond length": {"bar": "missed, with an error in a change of 2.7% among films, against a bar of 2% and 22% for predicting no change", "least_change_taken_as_resolved": "4%"}, "mean coordination number": {"bar": "missed, with an error in a change of 13% (15% among films), against a bar of 10% and 69% for predicting no change", "least_change_taken_as_resolved": "17%"}}}, "known_limit": "In the comparison with measurements, five of nine films with much La or Zr had a calculated κ of 1.6 to 1.8 times the measured one, though two of LaLuO₃ had a third too little. So a rise in κ that comes from adding either may not be real.", "atoms_in_the_cell": {"Hf": 26, "N": 26, "O": 37, "Zr": 12}, "density_g_per_cm3": 8.361, "youngs_modulus_gpa": 123.853, "mean_coordination": 5.842, "mean_bond_length_angstrom": 2.139, "formation_energy_ev_per_atom": -2.812, "bulk_modulus_gpa": 113.638, "shear_modulus_gpa": 46.972, "failures": [], "structure_from_the_learned_potential": {"cubic_cell_side_angstrom": 10.972, "positions_angstrom": {"Hf": [[3.593, 5.367, 3.686], [4.565, 8.097, 2.616], [5.712, 0.027, 2.475], [10.267, 8.012, 10.538], [4.275, 6.809, 6.36], [9.432, 4.058, 0.992], [7.353, 8.406, 6.574], [3.974, 2.753, 1.493], [5.132, 10.719, 5.993], [2.618, 0.856, 7.781], [3.68, 2.53, 4.984], [6.764, 3.628, 6.421], [0.425, 1.088, 5.315], [8.264, 8.029, 2.525], [10.424, 8.704, 4.57], [8.724, 10.639, 8.73], [9.816, 6.374, 7.408], [1.651, 4.34, 6.796], [6.448, 5.002, 0.852], [3.574, 6.051, 10.57], [5.341, 0.335, 9.922], [3.986, 8.773, 8.516], [0.752, 5.13, 9.936], [2.624, 10.461, 3.776], [6.525, 2.85, 3.47], [9.146, 3.426, 8.87]], "N": [[7.665, 10.395, 6.872], [8.072, 7.434, 8.237], [1.984, 5.398, 0.607], [3.173, 0.509, 5.605], [3.37, 9.679, 2.007], [2.523, 4.905, 8.868], [4.937, 6.879, 4.279], [10.368, 9.582, 9.249], [1.028, 0.791, 3.408], [5.311, 8.692, 6.713], [6.378, 8.966, 1.937], [10.62, 3.498, 10.431], [3.188, 2.832, 7.044], [7.926, 4.446, 10.275], [10.717, 4.43, 2.71], [4.662, 1.642, 3.227], [6.089, 1.673, 5.689], [7.459, 0.852, 3.286], [7.216, 10.468, 10.006], [2.853, 3.477, 3.207], [7.849, 4.147, 4.662], [4.686, 9.508, 10.42], [0.908, 3.046, 5.324], [2.939, 5.376, 5.621], [7.909, 7.789, 4.634], [10.313, 8.185, 6.512]], "O": [[4.585, 10.878, 7.969], [9.659, 2.025, 4.489], [4.743, 6.698, 8.494], [5.855, 3.926, 8.211], [7.626, 3.478, 1.814], [6.305, 6.626, 10.528], [1.358, 9.15, 4.464], [8.305, 4.838, 7.509], [4.579, 6.56, 1.35], [10.256, 5.985, 0.404], [10.763, 5.546, 5.788], [8.535, 8.139, 0.479], [4.871, 9.915, 4.108], [6.256, 5.935, 6.453], [1.016, 10.86, 0.414], [5.322, 1.205, 0.789], [2.77, 7.773, 9.995], [9.78, 10.667, 4.927], [10.12, 1.955, 1.474], [9.397, 1.424, 9.397], [2.631, 8.009, 7.158], [3.774, 1.665, 9.563], [8.383, 2.356, 7.071], [0.863, 10.884, 6.93], [0.807, 8.165, 0.84], [2.348, 10.06, 8.958], [0.115, 6.948, 8.943], [4.711, 4.16, 10.85], [9.517, 9.631, 2.608], [5.273, 4.21, 2.397], [2.086, 2.316, 0.874], [5.225, 3.953, 4.895], [10.176, 7.245, 3.148], [2.445, 6.84, 3.016], [1.183, 1.818, 8.768], [10.779, 4.511, 8.068], [7.377, 6.166, 2.324]], "Zr": [[0.769, 6.338, 2.02], [8.06, 0.954, 5.602], [6.806, 5.86, 8.69], [9.506, 0.597, 2.86], [6.838, 6.043, 4.398], [3.982, 3.491, 8.811], [0.314, 1.478, 10.461], [6.599, 8.662, 10.853], [0.781, 8.993, 7.739], [1.083, 2.725, 2.588], [10.036, 4.125, 4.626], [2.372, 9.477, 0.211]]}}, "structure_relaxed_by_dft": {"cubic_cell_side_angstrom": 10.994, "positions_angstrom": {"Hf": [[3.553, 5.32, 3.783], [4.567, 8.073, 2.652], [5.731, 10.981, 2.461], [10.275, 8.043, 10.549], [4.264, 6.795, 6.424], [9.478, 4.067, 0.957], [7.349, 8.383, 6.593], [4.021, 2.73, 1.515], [5.194, 10.665, 6.025], [2.662, 0.838, 7.797], [3.873, 2.424, 5.007], [6.778, 3.645, 6.421], [0.359, 1.133, 5.362], [8.273, 8.044, 2.535], [10.38, 8.693, 4.614], [8.745, 10.645, 8.683], [9.811, 6.44, 7.407], [1.743, 4.251, 6.907], [6.465, 5.014, 0.863], [3.605, 6.066, 10.592], [5.404, 0.322, 9.923], [3.996, 8.785, 8.56], [0.758, 5.169, 9.923], [2.6, 10.459, 3.832], [6.588, 2.865, 3.422], [9.178, 3.448, 8.832]], "N": [[7.585, 10.409, 6.824], [8.079, 7.46, 8.295], [1.981, 5.452, 0.573], [3.237, 0.454, 5.65], [3.37, 9.671, 2.062], [2.561, 4.876, 8.895], [4.914, 6.853, 4.323], [10.41, 9.679, 9.33], [1.059, 0.838, 3.482], [5.309, 8.66, 6.747], [6.386, 8.95, 1.936], [10.64, 3.507, 10.385], [3.251, 2.808, 7.054], [7.959, 4.457, 10.257], [10.781, 4.434, 2.668], [4.725, 1.621, 3.205], [6.045, 1.69, 5.657], [7.47, 0.848, 3.258], [7.274, 10.455, 9.994], [2.882, 3.405, 3.294], [7.828, 4.13, 4.641], [4.728, 9.537, 10.455], [0.686, 3.128, 5.487], [2.875, 5.409, 5.693], [7.921, 7.805, 4.65], [10.253, 8.338, 6.615]], "O": [[4.617, 10.856, 7.992], [9.628, 2.02, 4.444], [4.75, 6.69, 8.553], [5.885, 3.921, 8.217], [7.666, 3.486, 1.773], [6.339, 6.619, 10.559], [1.301, 9.166, 4.501], [8.324, 4.846, 7.512], [4.621, 6.556, 1.349], [10.286, 5.994, 0.368], [10.364, 5.818, 5.602], [8.556, 8.151, 0.499], [4.907, 9.905, 4.119], [6.285, 5.967, 6.485], [1.092, 10.958, 0.444], [5.323, 1.18, 0.773], [2.808, 7.802, 10.055], [9.792, 10.703, 4.955], [10.172, 1.956, 1.438], [9.409, 1.428, 9.325], [2.637, 8.029, 7.212], [3.811, 1.627, 9.559], [8.372, 2.352, 7.047], [0.881, 10.944, 6.953], [0.793, 8.222, 0.821], [2.365, 10.081, 8.989], [0.129, 7.02, 8.947], [4.736, 4.157, 10.872], [9.506, 9.652, 2.697], [5.297, 4.188, 2.386], [2.138, 2.38, 0.858], [5.242, 4.0, 4.908], [10.202, 7.285, 3.101], [2.457, 6.809, 3.024], [1.234, 1.86, 8.774], [10.83, 4.613, 8.009], [7.399, 6.163, 2.346]], "Zr": [[0.766, 6.379, 2.011], [8.029, 0.962, 5.571], [6.84, 5.845, 8.723], [9.53, 0.613, 2.858], [6.837, 6.051, 4.412], [4.037, 3.464, 8.869], [0.276, 1.451, 10.413], [6.629, 8.65, 10.88], [0.786, 9.043, 7.772], [1.122, 2.726, 2.552], [10.034, 4.171, 4.603], [2.379, 9.518, 0.242]]}}, "run_times": ["melt and quench on the learned potential PET-MAD-S 1.6 (with VASP's single points, to correct its pressure), 6 runs (96 to 101 atoms): 6,349 to 12,218 s each on 4 vCPUs (AMD EPYC).", "r²SCAN+rVV10 relaxation in VASP, 6 runs (96 to 101 atoms): 492 to 2,614 s each on 16 vCPUs (AMD EPYC).", "r²SCAN response to a field in VASP, 4 runs (96 to 101 atoms): 979 to 2,492 s each on 16 vCPUs (AMD EPYC, Intel Xeon).", "r²SCAN+rVV10 force constants in VASP, 4 runs (96 to 101 atoms): 543 to 999 s each on 16 vCPUs (AMD EPYC, Intel Xeon).", "r²SCAN+rVV10 elastic constants in VASP, 6 runs (96 to 101 atoms): 887 to 1,796 s each on 16 vCPUs (AMD EPYC, Intel Xeon).", "HSE06 levels in VASP, 4 runs (96 to 101 atoms): 209 to 447 s each on 16 vCPUs (AMD EPYC, Intel Xeon).", "r²SCAN optical spectrum in VASP, 4 runs (96 to 101 atoms): 619 to 1,171 s each on 16 vCPUs (AMD EPYC, Intel Xeon)."]}